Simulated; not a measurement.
{"subject": "a clean grain boundary", "material": "Al (fcc)", "boundary": "Σ3 (11-1)/(-1-15)[1-10] asymmetric tilt boundary", "method": "Plane-wave PAW DFT in our DFT code, at 0 K, without vibrations or spin–orbit coupling. The cell is a periodic bicrystal of 36 atoms, with two equivalent boundaries about 14 Å apart. r²SCAN relaxed its atoms (to 0.01 eV/Å, from a shaken start in place of the program's test for saddles) and its third vector, with the other two held at r²SCAN's bulk lattice. The boundary's energy is the bicrystal's excess over the perfect crystal, on the same k-points in the plane. The work of separation is the energy to part one boundary into two faces in the same repeat, so it has no plastic work and no larger reconstruction. The faces are as the cut leaves them, and may keep part of the boundary. r²SCAN relaxed the faces on a coarser mesh, and their energy is on the bicrystal's. The values in PBEsol and RPBE are single points on r²SCAN's structures, scaled evenly to each method's own bulk volume. The bicrystal's mesh has 216 k-points, a Gaussian smearing of 0.15 eV is extrapolated to none, and the smooth cutoff's middle is 450 eV in r²SCAN, 450 eV in PBEsol and 450 eV in RPBE. The search for lower electronic states was on for these energies.", "search": "Potentials only proposed the structures. 1,584 trials, many with annealing, varied the grains' slide and the boundary's number of atoms, in repeats of up to 3 coincidence cells. Most ran on the learned potential NEP89, and the learned potential PET-MAD ranked the best. The first two searches, which were independent, ended on the same energy. No other form came close on the potential, and r²SCAN relaxed this one. The cut is the weakest that the potential found among 15 flat and wavy ones, with the two weakest compared in r²SCAN.", "lab_check": "This sort missed its lab check, of clean boundaries in metals. The median of three of our higher-energy boundaries stood for a polycrystal. The energies were measured hot, and ours are at 0 K. Works of separation are unchecked.", "our_tests": "These are of samples from all our crystals. Of 62 boundaries searched again, about three times as long and from other seeds, 4 fell by 3 to 5% in energy and no other by over 1%. In 30, grains 1.7 times as thick changed the energy by 1.3% on average (at most 6.5%), and the excess volume by 0.03 Å (10% of its mean). Relaxing 13 again, with no symmetry and the program's own tolerances and test for saddles, left 12 within 0.5%, while one grain of the other transformed. On six, VASP's r²SCAN was within 3% of our DFT code's in the work of separation, and in the energy within 4%, or 0.003 J/m² for a twin of 0.02.", "doubts": ["Some of these results are doubtful; see the notes after them."], "geometry": {"disorientation_deg": 60.0, "lower_grain's_directions": {"x": "[1-10]", "y": "[-1-1-2]"}, "r²SCAN_lattice_constants_A": [3.995, 3.995, 3.995], "in_series": ["the misorientation of the (111) twin, on other planes through [1-10], at 70.5° (the plane's inclination to (111))"]}, "boundary_energy_J_m2": {"r²SCAN": 0.521, "PBEsol": 0.422, "RPBE": 0.377}, "work_of_separation_J_m2": {"r²SCAN": 1.54, "PBEsol": 1.69, "RPBE": 1.26}, "agreement": "The methods agree on the sign of the boundary's energy, and span 28% of r²SCAN's value. The methods agree on the sign of the work of separation, and span 28% of r²SCAN's value.", "r²SCAN_plain_faces": {"about": "r²SCAN relaxed the perfect crystal's slab, 14 Å thick or more and in its smallest repeat, at the flat cut on this plane that the potential found weakest. Where the grains' planes differ, it's the mean of their two slabs. The work to those faces is the work of that cleaving less the boundary's energy.", "work_of_cleaving_the_perfect_crystal_J_m2": 2.08, "work_of_separation_to_those_faces_J_m2": 1.56}, "r²SCAN_form": {"about": "A bond joins atoms within 3.41 Å. An atom is disturbed if its nearest shells, of twelve or more atoms, lie, as a root mean square, over a tenth of the shortest bond from their places in either grain. A hole's radius is the distance from its middle to the nearest nucleus. Counts are for one boundary.", "excess_volume_A3_per_A2": 0.32, "repeat_in_coincidence_cells": 1, "repeat's_area_A2": 20.7, "the_boundary's_plane_is": "no mirror or glide plane", "disturbed_atoms_per_nm2": 33.8, "net_bonds_missing_per_nm2": 9.6, "bonds_cut_in_separation_per_nm2": 43.4, "shortest_distances_A": {"bicrystal": {"Al–Al": 2.7}, "bulk": {"Al–Al": 2.82}}, "roomiest_hole's_radius_A": {"bicrystal": 2.12, "bulk": 2.0}}, "r²SCAN_sites": {"about": "The 9 most disturbed of the boundary's unlike sites, and then the bulk's.", "columns": ["element", "height_over_the_boundary_A", "in_each_repeat", "bonds", "shortest_bond_A", "mean_bond_A", "voronoi_volume_A3"], "rows": [["Al", -0.78, 1, 11, 2.73, 2.84, 16.8], ["Al", 1.23, 1, 11, 2.7, 2.8, 16.1], ["Al", -0.11, 1, 13, 2.82, 2.99, 18.0], ["Al", 1.82, 1, 11, 2.73, 2.82, 16.6], ["Al", -0.97, 1, 11, 2.7, 2.81, 16.2], ["Al", -3.21, 1, 11, 2.71, 2.78, 15.8], ["Al", -2.88, 1, 12, 2.77, 2.91, 17.3], ["Al", 2.49, 1, 12, 2.74, 2.88, 16.8], ["Al", -3.09, 1, 12, 2.78, 2.83, 16.0], ["Al", "bulk", null, 12, 2.82, 2.82, 15.9]]}, "r²SCAN_structure": {"about": "The relaxed bicrystal, in Cartesian Å. One boundary lies at z = 14.16, and the other at about -1.", "cell": [[2.825, 0.0, 0.0], [1.412, 7.339, 0.0], [1.357, 2.126, 28.314]], "atoms": ["Al 2.83 3.23 1.63", "Al 1.42 5.73 1.84", "Al 1.42 0.87 1.96", "Al 1.42 4.06 4.07", "Al 2.83 6.52 4.16", "Al 2.83 1.66 4.20", "Al 2.82 4.87 6.42", "Al 4.24 7.34 6.45", "Al 1.41 2.46 6.49", "Al 1.41 5.68 8.71", "Al 1.41 0.82 8.75", "Al 2.82 3.28 8.84", "Al 2.82 6.47 10.95", "Al 2.82 1.61 11.07", "Al 1.41 4.11 11.27", "Al 4.23 7.05 13.19", "Al 1.41 2.29 13.37", "Al 2.81 4.74 14.05", "Al 2.81 7.74 15.39", "Al 1.39 3.10 15.98", "Al 4.22 5.76 16.65", "Al 4.21 8.56 17.60", "Al 2.80 3.91 18.29", "Al 2.80 6.61 19.03", "Al 1.39 2.03 19.88", "Al 4.21 4.73 20.61", "Al 4.21 7.44 21.34", "Al 2.79 2.85 22.19", "Al 2.79 5.55 22.93", "Al 2.79 8.24 23.62", "Al 4.20 3.71 24.57", "Al 4.20 6.37 25.24", "Al 4.20 9.06 25.83", "Al 2.78 4.73 27.17", "Al 4.19 7.18 27.84", "Al 4.19 2.42 28.03"]}, "notes_on_the_results": {"doubts": ["With all its atoms free, the cleaved cell's thin grains or its second boundary changed, and r²SCAN's work of separation was 1.54 J/m². So the half of it around that boundary was held, which can leave the work a few per cent high."]}, "run_times": ["search for the boundary's low forms, on the learned potential NEP89 (in LAMMPS) and the learned potential PET-MAD, 2 runs: 321 to 345 s each on 16 vCPUs (AMD EPYC, Intel Xeon).", "r²SCAN relaxation of the bulk, in our DFT code (1 atoms): 8 s on 16 vCPUs (AMD EPYC).", "r²SCAN relaxation of one form of the boundary, with single points of it and of the perfect crystal, in our DFT code (36 atoms): 117 s on 16 vCPUs (Intel Xeon).", "r²SCAN single points of the bicrystal and the perfect crystal, in our DFT code (36 atoms): 328 s on 16 vCPUs (Intel Xeon).", "search for the weakest cut, on the learned potential PET-MAD, 2 runs (36 atoms): 22 to 31 s each on 16 vCPUs (AMD EPYC).", "r²SCAN relaxation and single point of the cleaved cell, in our DFT code, 4 runs (36 atoms): 70 to 126 s each on 16 vCPUs (AMD EPYC, Intel Xeon).", "PBEsol relaxation of the bulk, in our DFT code (1 atoms): 8 s on 16 vCPUs (AMD EPYC).", "PBEsol single points of the bicrystal and the perfect crystal, in our DFT code (18 atoms): 435 s on 16 vCPUs (Intel Xeon).", "PBEsol single point of the cleaved cell, in our DFT code (36 atoms): 79 s on 16 vCPUs (Intel Xeon).", "RPBE relaxation of the bulk, in our DFT code (1 atoms): 9 s on 16 vCPUs (AMD EPYC).", "RPBE single points of the bicrystal and the perfect crystal, in our DFT code (36 atoms): 346 s on 16 vCPUs (Intel Xeon).", "RPBE single point of the cleaved cell, in our DFT code (36 atoms): 220 s on 16 vCPUs (Intel Xeon).", "search for the perfect crystal's weakest flat cut, on the learned potential PET-MAD (7 atoms): 17 s on 8 vCPUs (Intel Xeon).", "r²SCAN relaxation and single point of the cleaved cell, in our DFT code, 2 runs (7 to 19 atoms): 16 to 121 s each on 8 vCPUs (AMD EPYC, Intel Xeon)."]}